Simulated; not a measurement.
{"formula": "Y2Co2B2C", "space_group": "C2/m", "property": "orbital make-up of the electronic states", "method": {"name": "r²SCAN, with Löwdin's projections of the states", "program": "our DFT code", "known_error": "In our tests on 61 crystals, our DFT code and VASP agreed within 0.05 eV on a centre and 1 point on a share nine times in ten, but another choice of orbitals often changes a share by 10 to 60% of itself, and typically moves a centre by 0.1 eV, or by 0.3 for an early metal's d and 0.7 for a metal's p."}, "notes": ["Our DFT code projects the states on free atoms' orbitals, made orthogonal by Löwdin's method, and our own script averages over energy, so counts and shares are approximate.", "A shell's centre is the mean energy of the middle 80% of its filled states, over all its element's atoms, and its marks are the means around their 10% and 90% points. Its count includes its share of the bonds, so a formally empty shell has one too.", "Energies are from the Fermi level, and states are counted down to −12 eV, or −17 for Y 4d, B 2p and C 2p. A shell may have gaps between its marks, so its centre is a mean and needn't be a level. Weight in a distant band can pull a mark far out, and the centre too.", "Densities of states are of both spins, and are converged to about 5%, except beside narrow peaks and in dips. Those at the Fermi level are averaged over about 0.1 eV, so beside a steep edge they take in its tail.", "The rest of the states lies in shells that aren't named, such as most elements' outer s, or in no orbital, as between the atoms. Most metals' empty p shells aren't projected on, so their neighbours' counts and shares take in part of that weight.", "The d shell of Y is wide enough to take in part of the neighbours' states, so its weight in the filled states and at the Fermi level can be too high.", "The remaining notes are on the crystal's structure and ground state.", "r²SCAN puts the magnetic metals Cr, Fe and Co too low in energy beside many of their compounds, so one that has been made can seem unstable, most of all where that element is among its competing phases."], "structure": {"cell": {"a": 10.093, "b": 3.541, "c": 6.314, "beta": 125.78}, "sites": [["Y", "4i", 0.438, 0, 0.6824], ["Co", "4i", 0.2033, 0, 0.0897], ["B", "4i", 0.1923, 0, 0.7597], ["C", "2a", 0, 0, 0]], "relaxed_in": "r²SCAN", "starting_structure": "a calculated one from the Alexandria database"}, "values": {"filled_shells": {"Y 4d": {"electrons_per_atom": 2.1, "centre_eV": null, "lower_mark_eV": null, "upper_mark_eV": -0.5}, "Co 3d": {"electrons_per_atom": 7.7, "centre_eV": -2.84, "lower_mark_eV": -5.1, "upper_mark_eV": -1.0}, "B 2p": {"electrons_per_atom": 2.5, "centre_eV": -3.18, "lower_mark_eV": -5.2, "upper_mark_eV": -1.3}, "C 2p": {"electrons_per_atom": 3.2, "centre_eV": -4.21, "lower_mark_eV": -5.4, "upper_mark_eV": -1.6}}, "states_at_the_fermi_level_per_eV_per_atom": 0.4, "mean_states_per_eV_per_atom_in_ranges_from_the_fermi_level": {"−1.5 to 0 eV": 0.49, "−0.3 to 0 eV": 0.4, "0 to 0.3 eV": 0.48, "0 to 1.5 eV": 0.56}, "shares_at_the_fermi_level_percent": {"Co 3d": 44, "Y 4d": 28, "B 2p": 13, "C 2p": 10, "the rest": 5}, "states_at_the_fermi_level_per_eV_per_atom_of_its_element": {"Y 4d": 0.39, "Co 3d": 0.62, "B 2p": 0.18, "C 2p": 0.27}}, "ground_state": {"method": "r²SCAN", "program": "our DFT code", "energy_above_hull_meV_per_atom": 76, "magnetic_order": "none"}, "notes_on_the_results": {"notes": ["Part of Y 4d lies far down, among the s bands, which pull its lower mark down to −8.6 eV, and can pull its centre too, which comes out at −3.13 eV, so neither is given as a value.", "Within 1.5 eV of the Fermi level the density of states, per eV and atom and averaged over about 0.1 eV, is highest (0.71) at −1.10 eV. Within 1.5 eV of the Fermi level it is lowest (0.35) at the upper end of that range."]}, "run_times": {"this_property": ["Our DFT code, r²SCAN single point with density of states (7 atoms, 12×12×12 k-mesh, 21×21×21 k-mesh for the density of states): 45 s on 16 vCPUs (AMD EPYC)."]}}